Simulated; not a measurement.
{"series": "dmap* + HI* → Hdmap* + I* (Hdmap is 1-dimethylamino-2-propanol, C5H13NO) (dmap is 1-dimethylamino-2-propoxide, C5H12NO), on the clean faces of conductors", "what_changes": "the face", "about": "These values are gathered from the members' own records, and the series may have further members that aren't given here. A pair of members is compared in the methods that have both. The methods disagree on it if two put it in opposite orders, each by more than any stated margin, and it's otherwise too close to tell if one is within that margin. Signs are counted likewise. A percentage is null where the mean size is within the margin. Agreement between methods doesn't show that they're right.", "quantities": [{"quantity": "the reaction's energy, in eV", "methods_and_checks": ["Plane-wave PAW DFT. rev-vdW-DF2 made the structures and vibrations, from starts that learned potentials proposed, and r²SCAN+rVV10, optB88-vdW and RPBE are single points on those structures. optB88-vdW is close kin to rev-vdW-DF2, so their agreement shows little, and RPBE has no dispersion, so it binds large fragments too weakly. A star marks what is adsorbed. Each fragment is alone in its cell on a clean face, where a film that grows is crowded and rough. Energies are electronic, with no zero-point energy unless they say so. Against 9 binding energies of H, O and small molecules on Ru, Rh and Ir, derived from measurements, the mean absolute error was 0.33 eV (29% of the mean size) in rev-vdW-DF2, 0.49 (43%) in r²SCAN+rVV10, 0.33 (29%) in optB88-vdW and 0.29 (25%) in RPBE. In rev-vdW-DF2, all of them were too strong. RPBE's error is mostly that of NH₃ and two alkanes, which it binds too weakly or not at all. In rev-vdW-DF2, 7 differences between them of over 0.2 eV (0.61 on average) were 25% off, and 100% had the right sign. So rev-vdW-DF2 missed our pass mark (0.2 eV and 25%, with differences under 50% off and 85% right in sign). Trends between faces are barely tested. No measured case had a halogen, a precursor or a large ligand, or was on Mo or a compound."], "members": [{"member": "Cu(111)", "rev-vdW-DF2": -1.3, "r²SCAN+rVV10": -1.29, "optB88-vdW": -1.27, "RPBE": -1.55}, {"member": "Ni(111)", "rev-vdW-DF2": -1.15, "r²SCAN+rVV10": -1.02, "optB88-vdW": -1.15, "RPBE": -1.46}], "agreement": {"margin": 0.05, "all methods but RPBE": {"on_each_member's_sign": {"agree": 2, "disagree": 0}, "on_each_pair's_order": {"agree": 1, "disagree": 0}}, "all methods": {"on_each_member's_sign": {"agree": 2, "disagree": 0}, "on_each_pair's_order": {"agree": 1, "disagree": 0}}, "r²SCAN+rVV10 against rev-vdW-DF2": {"on_each_member's_sign": {"agree": 2, "disagree": 0}, "on_each_pair's_order": {"agree": 1, "disagree": 0}, "mean_difference": 0.07, "mean_absolute_difference_as_percent_of_the_mean_size": 5.7, "mean_absolute_difference_in_changes_between_members_as_percent_of_their_mean_size": 80.0}, "optB88-vdW against rev-vdW-DF2": {"on_each_member's_sign": {"agree": 2, "disagree": 0}, "on_each_pair's_order": {"agree": 1, "disagree": 0}, "mean_difference": 0.015, "mean_absolute_difference_as_percent_of_the_mean_size": 1.2, "mean_absolute_difference_in_changes_between_members_as_percent_of_their_mean_size": 20.0}, "RPBE against rev-vdW-DF2": {"on_each_member's_sign": {"agree": 2, "disagree": 0}, "on_each_pair's_order": {"agree": 1, "disagree": 0}, "mean_difference": -0.28, "mean_absolute_difference_as_percent_of_the_mean_size": 22.9, "mean_absolute_difference_in_changes_between_members_as_percent_of_their_mean_size": 40.0}}}, {"quantity": "the barrier, as the rise from the reactants to the highest of them, the top and the products, in eV", "methods_and_checks": ["Plane-wave PAW DFT. rev-vdW-DF2 made the structures and vibrations, from starts that learned potentials proposed, and r²SCAN+rVV10, optB88-vdW and RPBE are single points on those structures. optB88-vdW is close kin to rev-vdW-DF2, so their agreement shows little, and RPBE has no dispersion, so it binds large fragments too weakly. A star marks what is adsorbed. Each fragment is alone in its cell on a clean face, where a film that grows is crowded and rough. Energies are electronic, with no zero-point energy unless they say so. Against 15 barriers of small molecules on Ru, Rh, Ir and NiAl, derived from measurements (three are those of functionals that match molecular beams, one of them RPBE), the mean absolute error was 0.41 eV (46% of the mean size) in rev-vdW-DF2, 0.50 (55%) in r²SCAN+rVV10, 0.35 (39%) in optB88-vdW and 0.16 (18%) in RPBE. On average rev-vdW-DF2 put the 7 from the gas 0.56 eV (77%) too low, the 5 splittings on the surface 0.29 eV (31%) too low and the 3 recombinations 0.28 eV (22%) too high. In rev-vdW-DF2, 29 differences between them of over 0.2 eV (0.87 on average) were 58% off, and 86% had the right sign. So rev-vdW-DF2 missed our pass mark (0.2 eV and 25%, with differences under 50% off and 85% right in sign). RPBE met it. Trends between faces are barely tested. No measured case had a halogen, a precursor or a large ligand, or was on Mo or a silicide."], "members": [{"member": "Cu(111)", "r²SCAN+rVV10": 0.47, "optB88-vdW": 0.38, "RPBE": 0.51}, {"member": "Ni(111)", "note": "On the lowest proposed path DFT couldn't converge this step's saddle, so the barrier is only an estimate, which may be too high or too low. ", "r²SCAN+rVV10": 0.77, "optB88-vdW": 0.55, "RPBE": 0.6}]}]}